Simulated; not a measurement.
{"formula": "V3Cr2Ga3", "space_group": "Imm2", "property": "magnetic ordering temperature, exchange couplings and magnons", "method": {"name": "r²SCAN linear response, with a classical Monte Carlo", "program": "The DFT code and UppASD 6.0.2"}, "notes": ["These values belong to the calculated collinear order, which may well not be the real one, and another order would have others.", "The spins are turned slightly, with all the electrons free to relax, and the energy is mapped on E = −Σ J e·e over pairs of unit vectors, so a positive J favours parallel spins.", "In a ferrimagnet the Curie–Weiss temperature describes only the susceptibility far above the transition, and says little about the transition itself.", "The Curie–Weiss temperature is much rougher than an ordering temperature, and can have the wrong sign where couplings compete.", "A coupling's neighbours are the number of such pairs that an atom of its first site has, on average.", "An element's sites are numbered as they come in the structure.", "The remaining notes are on the crystal's structure and ground state.", "r²SCAN puts the magnetic metals Cr, Fe and Co too low in energy beside many of their compounds, so one that has been made can seem unstable, most of all where that element is among its competing phases.", "r²SCAN can give a metal moments that are too large, or that the real one lacks, and can choose the wrong order.", "r²SCAN's large moments on V made several metals' volumes over 5% too large in our tests."], "caution": "Some of these results are doubtful; see the notes after them.", "values": {"curie_temperature_K": 1750, "mean_field_temperature_K": 2890, "curie_weiss_temperature_K": -2680, "model_keeps_the_order": true, "magnon_bandwidth_meV": 798, "spin_wave_stiffness_meV_Å2": 3520, "exchange_stiffness_pJ_per_m": 29, "mean_spins_with_what_they_induce_μB": {"V3": 2.02, "V2": 2.01, "V1": 1.93, "Cr1": 2.58, "Cr2": 2.32}, "chief_couplings": [{"pair": "V2–Cr2", "distance_Å": 2.47, "neighbours": 2, "spins": "opposed", "J_meV": -232.6}, {"pair": "V1–Cr1", "distance_Å": 2.58, "neighbours": 2, "spins": "opposed", "J_meV": -174.1}, {"pair": "Cr1–Cr2", "distance_Å": 2.66, "neighbours": 4, "spins": "opposed", "J_meV": -128.6}, {"pair": "V3–V1", "distance_Å": 2.83, "neighbours": 2, "spins": "opposed", "J_meV": -73.3}, {"pair": "V2–Cr1", "distance_Å": 3.05, "neighbours": 2, "spins": "parallel", "J_meV": 1.7}, {"pair": "V3–V3", "distance_Å": 3.15, "neighbours": 2, "spins": "parallel", "J_meV": -22.3}, {"pair": "V2–V2", "distance_Å": 4.24, "neighbours": 2, "spins": "parallel", "J_meV": 42.2}, {"pair": "V3–V2", "distance_Å": 4.47, "neighbours": 4, "spins": "parallel", "J_meV": 18.0}, {"pair": "Cr2–Cr2", "distance_Å": 3.15, "neighbours": 2, "spins": "parallel", "J_meV": -36.9}]}, "structure": {"cell": {"a": 3.149, "b": 4.237, "c": 16.96}, "sites": [["V", "2a", 0, 0, 0], ["V", "2a", 0, 0, 0.2497], ["V", "2b", 0, 0.5, 0.111], ["Cr", "2b", 0, 0.5, 0.3793], ["Cr", "2b", 0, 0.5, 0.8621], ["Ga", "2a", 0, 0, 0.4831], ["Ga", "2a", 0, 0, 0.7515], ["Ga", "2b", 0, 0.5, 0.6257]], "relaxed_in": "r²SCAN", "starting_structure": "a calculated one from the Alexandria database"}, "ground_state": {"method": "r²SCAN", "program": "dft", "energy_above_hull_meV_per_atom": 84, "magnetic_order": "ferrimagnetic", "kind_of_order_is_decided_in_this_method": null}, "notes_on_the_results": {"notes": ["In this calculation it is a metal. The moment on Ga2 (0.10 μB) counts as induced, and not as a spin. Induced moments are by Hirshfeld's partitioning.", "All of one atom's couplings add up to: V3 +190, V2 +642, V1 +531, Cr1 +886, Cr2 +928 meV. In such a sum each counts as positive where it favours this order. The model fades them out between 12 and 24 Å, and each sum is of the faded ones, though the chief couplings are given whole. In the model, parallel spins lie 639 meV per spin above this order, with the structure held.", "In the model this order is stable against every small turn, so no spiral, canting or other order lies lower.", "The magnons are from linear spin-wave theory without anisotropy. The higher magnons would be broadened by the electrons' spin flips.", "The response is on a k-mesh of 960 points, with a smearing of 0.1 eV.", "A metal's distant couplings converge slowly. In our test on 142 metals of up to 16 atoms, by the force theorem, a k-mesh 1.5 times as fine, with the couplings faded out by 36 Å, changed the mean-field temperature by a median 1%. It changed those stiffnesses and magnon speeds that we would give as values by a median 3%, and one in ten by over 14%, and it reversed the order's stability against small turns in 9 of the metals.", "The remaining notes are on the crystal's structure and ground state.", "Whether the kind of order is decided isn't given, since it didn't pass our checks.", "The crystal's relaxation began in space group C2/m with 8 atoms in the primitive cell, and didn't keep that symmetry."]}, "run_times": {"this_property": ["r²SCAN single point (8 atoms, 200 k-points, spin-polarised, light settings): 17 s on 4 vCPUs (Intel Xeon).", "r²SCAN single point with exchange couplings (8 atoms, 960 k-points, spin-polarised): 6.4 min on 16 vCPUs (Intel Xeon).", "UppASD, classical Heisenberg Monte Carlo temperature scan with the model's ground state and spin waves (5 spins and 6,360 couplings per cell, supercells of some thousands of spins): 8.1 min on 4 vCPUs (AMD EPYC).", "Together these used 2.3 vCPU-hours."]}}